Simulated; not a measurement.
{"formula": "YPd2Pt", "space_group": "P4/mmm", "property": "orbital make-up of the electronic states", "method": {"name": "r²SCAN, with Löwdin's projections of the states", "program": "our DFT code", "known_error": "In our tests on 61 crystals, our DFT code and VASP agreed within 0.05 eV on a centre and 1 point on a share nine times in ten, but another choice of orbitals often changes a share by 10 to 60% of itself, and typically moves a centre by 0.1 eV, or by 0.3 for an early metal's d and 0.7 for a metal's p."}, "notes": ["Our DFT code projects the states on free atoms' orbitals, made orthogonal by Löwdin's method, and our own script averages over energy, so counts and shares are approximate.", "A shell's centre is the mean energy of the middle 80% of its filled states, over all its element's atoms, and its marks are the means around their 10% and 90% points. Its count includes its share of the bonds, so a formally empty shell has one too.", "Energies are from the Fermi level, and states are counted down to −12 eV, or −17 for Y 4d. A shell may have gaps between its marks, so its centre is a mean and needn't be a level. Weight in a distant band can pull a mark far out, and the centre too.", "Densities of states are of both spins, and are converged to about 5%, except beside narrow peaks and in dips. Those at the Fermi level are averaged over about 0.1 eV, so beside a steep edge they take in its tail.", "The rest of the states lies in shells that aren't named, such as most elements' outer s, or in no orbital, as between the atoms. Most metals' empty p shells aren't projected on, so their neighbours' counts and shares take in part of that weight.", "The d shell of Y is wide enough to take in part of the neighbours' states, so its weight in the filled states and at the Fermi level can be too high.", "These states are calculated without spin–orbit coupling, which would split Pt 5d."], "structure": {"cell": {"a": 4.107, "c": 4.074}, "sites": [["Y", "1a", 0, 0, 0], ["Pd", "2e", 0, 0.5, 0.5], ["Pt", "1c", 0.5, 0.5, 0]], "relaxed_in": "r²SCAN", "starting_structure": "a calculated one from the Alexandria database"}, "values": {"filled_shells": {"Y 4d": {"electrons_per_atom": 2.0, "centre_eV": -2.95, "lower_mark_eV": -4.8, "upper_mark_eV": -0.6}, "Pd 4d": {"electrons_per_atom": 9.3, "centre_eV": -2.62, "lower_mark_eV": -4.3, "upper_mark_eV": -1.0}, "Pt 5d": {"electrons_per_atom": 9.1, "centre_eV": -2.75, "lower_mark_eV": -4.3, "upper_mark_eV": -0.9}}, "states_at_the_fermi_level_per_eV_per_atom": 0.48, "mean_states_per_eV_per_atom_in_ranges_from_the_fermi_level": {"−1.5 to 0 eV": 0.99, "−0.3 to 0 eV": 0.74, "0 to 0.3 eV": 0.35, "0 to 1.5 eV": 0.15}, "shares_at_the_fermi_level_percent": {"Pd 4d": 33, "Pt 5d": 26, "Y 4d": 17, "the rest": 24}, "states_at_the_fermi_level_per_eV_per_atom_of_its_element": {"Y 4d": 0.32, "Pd 4d": 0.31, "Pt 5d": 0.5}}, "ground_state": {"method": "r²SCAN", "program": "our DFT code", "energy_above_hull_meV_per_atom": 0, "magnetic_order": "none"}, "notes_on_the_results": {"notes": ["Within 1.5 eV of the Fermi level the density of states, per eV and atom and averaged over about 0.1 eV, is highest (1.70) at the lower end of that range. Within 1.5 eV of the Fermi level it is lowest (0.048) at +1.40 eV."]}, "run_times": {"this_property": ["Our DFT code, r²SCAN single point with density of states (4 atoms, 9×9×9 k-mesh, 16×16×16 k-mesh for the density of states): 22 s on 4 vCPUs (AMD EPYC)."]}}